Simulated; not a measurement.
{"property": "core-level binding energies and their shifts (XPS)", "molecule": "Ni(PF3)4", "molecule_name": "tetrakis(trifluorophosphine)nickel", "structure_from": "One conformer of a single free molecule, which r²SCAN+rVV10 in our DFT code relaxed from the learned potential OrbMol's. Some such vapours are largely dimers, and some of these compounds may never have been made.", "series": ["Core levels of compounds of Ni, as free molecules, changing the ligands"], "definition": "A binding energy is the energy that takes one electron out of that atom's core shell, with the other electrons relaxed and the nuclei held, as in the main line of an X-ray photoelectron spectrum (XPS). It counts from the vacuum level. A shift is this line less the other, so that a positive one is a higher binding energy. Its initial-state part is the change in the depth of the shell's Kohn–Sham level without a hole, and its final-state part is the rest, which is negative where the hole is better screened. Satellites, multiplets and vibrations are left out.", "method": "Plane-wave PAW DFT in VASP 6.6.1, in r²SCAN, HSE06, RPBE and PBEsol, all on that one structure, with a cutoff of 450 eV, real-space projectors, Gaussian smearing of 0.05 eV and a cube 16 Å wide, with the Coulomb kernel cut off. The PAW files are Ni, F and P_GW. Each energy is the difference of two self-consistent total energies, with and without the hole (ΔSCF). The hole is spherical and has no spin, and the rest of the core is frozen. The runs have no spin. The electron leaves the molecule. With a hole the bands' fillings are held, with few or no empty bands, so VASP's warnings of too few bands and of their order are expected. The energy is minimised until a step gains under 3 meV, or for at most 40 steps (twice, if those still gain over 30), in PBEsol from the ground state's orbitals, and then in each other functional from the last one's. That aims at the state which grows out of the ground state, though where the hole pulls an empty level down, electrons can drift into it. Charges are Bader's, from critic2, and count the hole's own. They're only a rough guide to a shift, since a hole makes its atom's basin swell, and the border between two atoms of one element moves easily.", "scale": "The calculation gives only differences, so each functional is made to match one measured line of each element, which no shift depends on: Ni 2p3/2 at 852.8 eV from the Fermi level in NiAl (as given by Hsu et al., 1988), with HSE06 made to match r²SCAN on Ni(CO)4 gas instead; F 1s at 694.31 eV in HF gas (as given by Beach, 1985); P 2p3/2 at 137.04 eV in PH3 gas (our estimate from the 136.87 eV of Perry et al., 1974, on a later calibration). ", "known_errors": "Our lab check was on free molecules. r²SCAN missed 90 measured shifts between two gases or two atoms of one by 0.14 eV on average, or 7% of their mean size (HSE06 by 0.16 eV, RPBE by 0.21 eV and PBEsol by 0.17 eV), and by 0.8 at most, and had the right sign in 86 of the 86 of 0.2 eV or more. That met our own marks. It didn't cover all of this molecule's elements. A transition metal's own line in a compound is less sure: r²SCAN missed 6 measured shifts of Ti, Cr, Fe and Co between gases by 0.45 eV on average, or 18% (HSE06 by 0.30 eV). The scale of Ni is set in a metallic crystal, and carries over to other materials less well. On such scales r²SCAN's binding energies of gases were off from measurements by -0.1 to +0.1 eV for Sn, -1.2 to -0.3 eV for Ti, -1.1 to -0.3 eV for Cr, +0.3 to +0.4 eV for Fe and +0.2 to +0.9 eV for Co (at most 0.3%), and no other element was tested. A distance between such a line and another element's has that error too, and shifts between like compounds should be surer. On the molecules by which we chose the PAW files, r²SCAN's shifts differed on average from those of all-electron PySCF, whose whole core relaxes, by 0.08 eV for Ni (8%; 3 molecules; 0.23 eV in the final-state part alone), 0.03 eV for F (3%; 8 molecules; 0.01 eV in the final-state part alone) and 0.25 eV for P (7%; 6 molecules; 0.10 eV in the final-state part alone). A line also depends on its structure: bonds 0.02 Å shorter moved one molecule's Hf 4f by 0.22 eV.", "lines": [{"line": "Ni 2p3/2", "atom": "Ni1", "which_is": "Ni bonded to 4 P", "atoms_like_it_with_itself": 1, "bond_lengths_ang": {"P": [2.07, 2.07, 2.07, 2.07]}, "binding_energy_eV": {"r²SCAN": 862.04, "HSE06": 862.26, "RPBE": 861.73, "PBEsol": 861.83}, "shifts": [{"from": "free Ni(CO)4's Ni bonded to 4 C", "eV": {"r²SCAN": 0.22, "HSE06": 0.44, "RPBE": 0.09, "PBEsol": 0.06}, "initial-state_part_in_r²SCAN_eV": -0.01, "final-state_part_in_r²SCAN_eV": 0.23}], "in_r²SCAN": {"bader_charge_without_and_with_the_hole_e": [-0.13, 0.13]}}, {"line": "F 1s", "atom": "F2", "which_is": "F bonded to P", "atoms_like_it_with_itself": 12, "bond_lengths_ang": {"P": [1.56]}, "binding_energy_eV": {"r²SCAN": 693.92, "HSE06": 693.91, "RPBE": 693.64, "PBEsol": 693.84}, "shifts": [{"from": "free HF's F bonded to H", "eV": {"r²SCAN": -0.39, "HSE06": -0.4, "RPBE": -0.67, "PBEsol": -0.47}, "initial-state_part_in_r²SCAN_eV": 1.7, "final-state_part_in_r²SCAN_eV": -2.09}], "in_r²SCAN": {"bader_charge_without_and_with_the_hole_e": [-0.8, -0.02]}}, {"line": "P 2p3/2", "atom": "P3", "which_is": "P bonded to 3 F and Ni", "atoms_like_it_with_itself": 4, "bond_lengths_ang": {"F": [1.56, 1.56, 1.56], "Ni": [2.07]}, "binding_energy_eV": {"r²SCAN": 141.14, "HSE06": 141.4, "RPBE": 140.76, "PBEsol": 140.87}, "shifts": [{"from": "free PH3's P bonded to 3 H", "eV": {"r²SCAN": 4.1, "HSE06": 4.36, "RPBE": 3.72, "PBEsol": 3.83}, "initial-state_part_in_r²SCAN_eV": 4.73, "final-state_part_in_r²SCAN_eV": -0.63}], "in_r²SCAN": {"bader_charge_without_and_with_the_hole_e": [2.43, 2.28]}}], "agreement_of_the_functionals": {"shifts_whose_sign_they_agree_on": 2, "shifts_whose_sign_they_disagree_on": 0, "other_shifts_within_0.1_eV_of_zero_in_one_or_more": 1, "their_mean_span": "0.44 eV, or 28% of the shifts' mean size"}, "structure": {"about": "In Å. The atoms with lines are numbered.", "atoms": ["Ni1 0.00 0.00 0.00", "F2 1.83 1.44 -2.11", "P3 0.74 1.64 -1.02", "F -3.00 -0.03 0.94", "P -2.04 -0.12 -0.29", "F -2.65 -1.41 -0.94", "F -2.75 0.93 -1.19", "F 0.02 -2.85 -1.32", "P 0.90 -1.72 -0.71", "F 1.76 -2.60 0.25", "F 1.94 -1.61 -1.88", "F -0.23 2.53 -1.84", "F 1.45 2.78 -0.22", "F 1.15 1.47 2.53", "P 0.40 0.20 2.02", "F 1.27 -0.87 2.74", "F -0.79 0.23 3.03"]}, "run_times": ["the ground state of a molecule in VASP, in PBEsol and then RPBE and then r²SCAN and then HSE06 (17 atoms): 271 s on 16 vCPUs (AMD EPYC).", "a core hole of a molecule in VASP, in PBEsol and then RPBE and then r²SCAN and then HSE06, 3 runs (17 atoms): 187 to 289 s each on 16 vCPUs (AMD EPYC)."]}